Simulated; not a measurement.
{"property": "binding energies and charge levels of a defect pair", "host": "diamond", "formula": "C", "space_group": "Fd-3m", "defect": "Be on a site of C next to Sn on a site of C", "symbol": "Be_C–Sn_C", "method": "The defects' values and the gaps are calculated by DFT, and not measured. The main ones are the hybrid HSE06's, with r²SCAN's beside them where those were obtained. The program is the DFT code, a plane-wave PAW code, at 420 eV, with one mean-value k-point in each supercell. In every functional the cell is held at r²SCAN's lattice, and the host's sites and the distances between them are r²SCAN's. At each charge r²SCAN relaxed many starts in the small cell (sites, bonds made or broken, spins and random moves), and the best of those in the main cell. HSE06 then relaxed the best few at the charges that might be stable, with further starts where a carrier might settle on one atom. In the main cell the lowest states' energies add r²SCAN's change from that k-point to a 2×2×2 mesh. Charged cells have Kumagai and Oba's correction (Phys. Rev. B 89, 195205), by our own code, with the static permittivity. Band edges are the perfect crystal's in the same functional, a hybrid's from a coarse mesh plus r²SCAN's change to a fine one, and they aren't shifted to the measured gap. As a check of the size, r²SCAN's lowest structures were relaxed again in the large cell. There is no spin–orbit coupling, dispersion term or vibrational energy. Each run's spin is collinear and fixed. Open shells with no net spin were tried only on dangling bonds in a covalent crystal, or where some moments had turned over by themselves. Holes on separate anions were mostly tried only with parallel spins, so their net spin is undecided.", "known_error": "Against 60 measured levels of pairs, most of them in Si and none a deep one in an oxide, this method's HSE06 missed by 0.09 eV on average and by at most 0.42, so close levels or spins may be in the wrong order, and 14 of the 60 came out metastable or at or beyond a band's edge. Against 18 measured binding energies HSE06 missed by 0.21 eV on average and by at most 0.74, nearly always binding too strongly. Other functionals' values weren't checked against measurements. Levels in wide-gap oxides and nitrides are probably less sure, since they move with the share of exact exchange. The large cell moved about 95% of r²SCAN's levels and bindings by 0.09 eV or less, though it tends to move a layered host's further. Searching 61 defects again, with three times the random moves, found a lower state in HSE06 for 5 of them, by 0.2 to 0.5 eV, and at 7 of 183 stable charges.", "definitions": "The two parts are nearest neighbours of their kinds of site, and an interstitial lies beside its partner or on an atom beside it. A binding energy is the separate parts' energy less the pair's, so it's positive where they attract. At a fixed charge the parts share it in the cheapest way that their counted states allow, which may leave a hole (h⁺) or an electron (e⁻) to the crystal. At a given Fermi level each has its own stable charge, and electrons come and go at that level. A neutral defect is the lowest of its neutral state and its charged ones with their carriers given to the crystal, at the band's edge or self-trapped. Each charge has the lowest sites, shape and spin that were found for it, so a level may join states on unlike sites. Levels are thermodynamic. Stable charges, structures and unlabelled values are HSE06's. A level at or just beyond an edge is of a localised state, and may lie inside the real gap, above all where HSE06's is too narrow. Another functional's values are for the same charges, from its own valence band, and may lie outside its own gap. They're left out where no such state was obtained in it, or its lowest isn't counted. A state isn't counted if a carrier has over 30% of its weight spread on the far half of the atoms, so shallow, hydrogen-like levels are missing, and such a donor or acceptor shows as charged across the gap. Nor is one in which the host breaks down at an extreme charge, by joining its anions with more holes than the parts bring or by further atoms leaving their sites, though most that have a milder charge's shape do count, as do most pairs with v_O at +2. Such states weren't searched in full. A state's energy is its cell's less the perfect cell's, with its electrons exchanged at the valence band's top and no reservoir for its atoms. Its nearest atoms are in Å from its middle. An atom's moment is the spin in its share of the cell, which can be a neighbour's dangling bond's. A small v is a vacancy.", "notes_with_values_in_HSE06_unless_they_name_another_method": ["Some of these results are doubtful; see the notes after them."], "band_gap_eV": {"HSE06": 5.3, "r2SCAN": 4.36}, "binding_energies": {"at_fixed_charge": [{"reaction": "Be_C(+1) + Sn_C(0) → Be_C–Sn_C(+1)", "binding_eV": {"HSE06": 6.06, "r2SCAN": 5.77, "r2SCAN_in_the_large_cell": 5.67}}, {"reaction": "Be_C(0) + Sn_C(0) → Be_C–Sn_C(0)", "binding_eV": {"HSE06": 5.7, "r2SCAN": 5.43, "r2SCAN_in_the_large_cell": 5.41}}, {"reaction": "Be_C(-1) + Sn_C(0) → Be_C–Sn_C(-1)", "binding_eV": {"HSE06": 1.88, "r2SCAN": 1.79, "r2SCAN_in_the_large_cell": 1.78}}, {"reaction": "Be_C(-2) + Sn_C(0) → Be_C–Sn_C(-2)", "binding_eV": {"HSE06": -1.15, "r2SCAN": -1.18, "r2SCAN_in_the_large_cell": -1.16}}], "by_fermi_level_in_HSE06": [{"fermi_level": "the valence band's top", "reaction": "Be_C(+1) + Sn_C(0) → Be_C–Sn_C(+1)", "binding_eV": {"HSE06": 6.06}}, {"fermi_level": "mid-gap", "reaction": "Be_C(-2) + Sn_C(0) → Be_C–Sn_C(0) + 2 e⁻", "binding_eV": {"HSE06": 3.7}}, {"fermi_level": "the conduction band's bottom", "reaction": "Be_C(-2) + Sn_C(0) → Be_C–Sn_C(-2)", "binding_eV": {"HSE06": -1.15}}], "between_neutral_defects_in_HSE06": {"binding_eV": {"HSE06": 5.7}, "with_their_carriers_in_the_crystal": []}, "further_apart_in_r2SCAN": {"charge": -2, "about": "Some pairings beyond nearest neighbours, on the nearest pair's kinds of site, each relaxed once at its spin, with no search. A negative energy means that it's bound more strongly.", "pairings": [{"sites_apart_Å": 2.52, "energy_above_the_nearest_pair_eV": {"r2SCAN": -1.76}}, {"sites_apart_Å": 2.95, "energy_above_the_nearest_pair_eV": {"r2SCAN": -1.71}}, {"sites_apart_Å": 3.56, "energy_above_the_nearest_pair_eV": {"r2SCAN": -1.27}}]}}, "stable_charges_in_HSE06": [1, 0, -1, -2], "charge_transition_levels": [{"transition": "(+1/0)", "above_valence_band_eV": {"HSE06": 0.45, "r2SCAN": 0.2, "r2SCAN_in_the_large_cell": 0.21}, "below_conduction_band_in_HSE06_eV": 4.85}, {"transition": "(0/-1)", "above_valence_band_eV": {"HSE06": 4.89, "r2SCAN": 4.37, "r2SCAN_in_the_large_cell": 4.35}, "below_conduction_band_in_HSE06_eV": 0.42}, {"transition": "(-1/-2)", "above_valence_band_eV": {"HSE06": 5.27, "r2SCAN": 4.78, "r2SCAN_in_the_large_cell": 4.78}, "below_conduction_band_in_HSE06_eV": 0.03}], "parts_alone": {"Be_C": {"stable_charges_in_HSE06": [1, 0, -1, -2], "charge_transition_levels": [{"transition": "(+1/0)", "above_valence_band_eV": {"HSE06": 0.09, "r2SCAN": -0.14, "r2SCAN_in_the_large_cell": -0.05}, "below_conduction_band_in_HSE06_eV": 5.21}, {"transition": "(0/-1)", "above_valence_band_eV": {"HSE06": 1.07, "r2SCAN": 0.73, "r2SCAN_in_the_large_cell": 0.73}, "below_conduction_band_in_HSE06_eV": 4.23}, {"transition": "(-1/-2)", "above_valence_band_eV": {"HSE06": 2.24, "r2SCAN": 1.82, "r2SCAN_in_the_large_cell": 1.84}, "below_conduction_band_in_HSE06_eV": 3.07}]}, "Sn_C": {"stable_charges_in_HSE06": [0], "charge_transition_levels": []}}, "states": [{"method": "HSE06, with r²SCAN's change to the finer mesh in its energy", "charge": 2, "stable_for_fermi_levels_eV": null, "net_spin_μB": 0, "structure": "One Be lies between the sites, with 9 C at 1.67 to 2.14 Å and 1 Sn at 2.10 Å. One Sn lies 0.51 Å from a 4-fold site of C, with 6 C at 1.97 to 2.26 Å and 1 Be at 2.10 Å. A 4-fold site of C is empty, 1.07 Å from the Be and 1.03 Å from the Sn. Those two atoms are 2.10 Å apart.", "energy_eV": {"HSE06": -5605.966}, "of_which_Kumagai_Oba_correction_eV": 1.486}, {"method": "HSE06, with r²SCAN's change to the finer mesh in its energy", "charge": 1, "stable_for_fermi_levels_eV": [0.0, 0.45], "net_spin_μB": 1, "structure": "One Be lies between the sites, with 9 C at 1.67 to 2.16 Å and 1 Sn at 2.08 Å. One Sn lies 0.48 Å from a 4-fold site of C, with 6 C at 1.97 to 2.28 Å and 1 Be at 2.08 Å. A 4-fold site of C is empty, 1.02 Å from the Be and 1.06 Å from the Sn. Those two atoms are 2.08 Å apart. Its largest moments, in μB, are 0.21 on C and 0.21 on C.", "energy_eV": {"HSE06": -5606.349}, "of_which_Kumagai_Oba_correction_eV": 0.495, "nearest_atoms": ["Be 0.60 -0.60 0.58", "Sn -0.61 0.61 -0.59", "C 0.97 -0.97 -1.01", "C -1.01 -0.96 0.97", "C 0.96 1.02 0.97", "C 1.83 -1.83 -0.03", "C 1.82 0.02 1.82", "C -0.02 -1.82 1.82", "C -1.90 1.90 0.18", "C 0.18 1.89 -1.92", "C -1.89 -0.18 -1.92", "C 2.70 -0.89 0.89", "C 0.89 -2.70 0.89"]}, {"method": "HSE06, with r²SCAN's change to the finer mesh in its energy", "charge": 0, "stable_for_fermi_levels_eV": [0.45, 4.89], "net_spin_μB": 0, "structure": "One Sn lies 0.41 Å from a 4-fold site of C, with 6 C at 1.96 to 2.30 Å and 1 Be at 2.07 Å. One Be lies 0.93 Å from a 4-fold site of C, with 6 C at 1.66 to 1.89 Å and 1 Sn at 2.07 Å. Those two atoms are 2.07 Å apart.", "energy_eV": {"HSE06": -5605.897}, "of_which_Kumagai_Oba_correction_eV": 0, "nearest_atoms": ["Sn 0.60 0.60 0.60", "Be -0.60 -0.60 -0.60", "C 0.96 -1.01 -1.01", "C -1.01 0.96 -1.01", "C -1.01 -1.01 0.96", "C -1.87 -0.03 -1.87", "C -1.87 -1.87 -0.03", "C -0.02 -1.87 -1.87", "C 1.85 1.85 -0.24", "C 1.85 -0.24 1.85", "C -0.24 1.85 1.85"]}, {"method": "HSE06, with r²SCAN's change to the finer mesh in its energy", "charge": -1, "stable_for_fermi_levels_eV": [4.89, 5.27], "net_spin_μB": 1, "structure": "One Sn lies on a 4-fold site of C, with 6 C at 1.93 to 2.46 Å and 1 Be at 1.96 Å. One Be lies 0.67 Å from a 4-fold site of C, with 6 C at 1.62 to 2.06 Å and 1 Sn at 1.96 Å. Those two atoms are 1.96 Å apart. Its largest moments, in μB, are 0.21 on Sn and 0.21 on Be.", "energy_eV": {"HSE06": -5601.01}, "of_which_Kumagai_Oba_correction_eV": 0.096, "nearest_atoms": ["Sn -0.57 0.57 -0.57", "Be 0.57 -0.57 0.57", "C 1.17 0.82 1.16", "C -0.82 -1.17 1.16", "C 1.16 -1.16 -0.82", "C 0.36 1.76 -1.76", "C -1.76 -0.36 -1.76", "C -1.76 1.76 0.36", "C 1.99 -1.99 0.15", "C 1.99 -0.15 1.99", "C 0.15 -1.99 1.99"], "next_state_found": {"method": "HSE06", "higher_by_eV": {"HSE06": 0.36}, "net_spin_μB": 1, "structure": "One Be lies 0.96 Å from a 4-fold site of C, with 6 C at 1.60 to 1.99 Å and 1 Sn at 2.10 Å. One Sn lies 0.39 Å from a 4-fold site of C, with 6 C at 1.97 to 2.32 Å and 1 Be at 2.10 Å. Those two atoms are 2.10 Å apart. Of the host's other atoms, these have drawn apart: C–C from 1.54 to 2.07 Å. Its largest moments, in μB, are 0.36 on C and 0.29 on C."}}, {"method": "HSE06, with r²SCAN's change to the finer mesh in its energy", "charge": -2, "stable_for_fermi_levels_eV": [5.27, 5.3], "net_spin_μB": 0, "structure": "One Sn lies on a 4-fold site of C, with 1 Be at 1.90 Å and 6 C at 1.92 to 2.58 Å. One Be lies 0.49 Å from a 4-fold site of C, with 3 C at 1.61 to 1.62 Å and 1 Sn at 1.90 Å. Those two atoms are 1.90 Å apart.", "energy_eV": {"HSE06": -5595.738}, "of_which_Kumagai_Oba_correction_eV": 0.801, "nearest_atoms": ["Sn -0.55 0.55 -0.55", "Be 0.55 -0.55 0.55", "C -0.70 -1.27 1.27", "C 1.27 0.70 1.27", "C 1.27 -1.27 -0.70", "C 0.44 1.71 -1.71", "C -1.71 -0.44 -1.71", "C -1.71 1.71 0.44"], "next_state_found": {"method": "HSE06, with r²SCAN's change to the finer mesh in its energy", "higher_by_eV": {"HSE06": 0.19}, "net_spin_μB": 0, "structure": "One Be lies between the sites, with 6 C at 1.57 to 2.05 Å and 1 Sn at 2.15 Å. One Sn lies 0.40 Å from a 4-fold site of C, with 6 C at 1.97 to 2.33 Å and 1 Be at 2.15 Å. A 4-fold site of C is empty, 1.04 Å from the Be and 1.15 Å from the Sn. Those two atoms are 2.15 Å apart. Of the host's other atoms, these have drawn apart: C–C from 1.54 to 2.28 Å."}}], "search": {"charges_tried": [-4, -3, -2, -1, 0, 1, 2, 3, 4], "r2SCAN_relaxations_in_the_small_cell": 305, "r2SCAN_relaxations_in_the_main_cell": 25, "HSE06_relaxations": 16}, "host_crystal": {"lattice": "relaxed in r²SCAN", "primitive_cell_Å": ["0.0000 1.7800 -1.7800", "-1.7800 -1.7800 0.0000", "0.0000 1.7800 1.7800"], "atoms_Å": ["C -1.3350 0.4450 -1.3350", "C -0.4450 1.3350 1.3350"], "static_permittivity_in_r2SCAN_xx_yy_zz": [5.8, 5.8, 5.8], "supercells": {"small": {"atoms": 96, "nearest_image_Å": 8.7}, "main": {"atoms": 216, "nearest_image_Å": 10.7, "matrix": [[-3, 0, 3], [-3, 0, -3], [-3, -6, -3]], "k_point": [0.23, -0.23, -0.25]}, "large": {"atoms": 512, "nearest_image_Å": 14.2}}}, "notes_on_the_results": {"notes_with_values_in_HSE06_unless_they_name_another_method": ["Be_C(0) has another spin within 0.1 eV, so its spin is undecided."]}, "run_times": ["search of many r²SCAN relaxations, four at a time, in the small cell, 12 runs (96 atoms): 101 to 627 s each on 16 vCPUs (AMD EPYC, Intel Xeon).", "r²SCAN relaxation, in the main cell, 29 runs: 29 to 133 s each on 8 vCPUs (AMD EPYC, Intel Xeon).", "HSE06 band edges, in the primitive cell (2 atoms): 8 s on 32 vCPUs (AMD EPYC).", "r²SCAN band edges, in the primitive cell, 2 runs (2 atoms): 6 to 27 s each on 32 vCPUs (AMD EPYC).", "HSE06 relaxation, in the main cell, 17 runs: 4 to 11 s each on one H100.", "r²SCAN single point, in the main cell on 2×2×2 k-points, 18 runs: 36 to 119 s each on 16 vCPUs (AMD EPYC, Intel Xeon).", "r²SCAN single point, in the main cell, 6 runs: 28 to 49 s each on 8 vCPUs (AMD EPYC, Intel Xeon).", "r²SCAN relaxation, in the large cell: 44 s on 32 vCPUs (AMD EPYC).", "r²SCAN relaxation, in the large cell, 4 runs: 5 to 9 s each on one H100."]}